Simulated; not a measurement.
{"material": "Pm-3m LaPd₃(111) on P-31m Ta₂N(0001)", "family": "joints between two conductors", "design": {"substrate": "Ta2N", "film": "LaPd3", "fit": 1}, "method": "One abrupt interface between two stoichiometric slabs in vacuum, at 0 K, with the film strained to the substrate. Indices are on the axes of each space group's standard setting. Each crystal was relaxed beforehand in r²SCAN+rVV10 in VASP. The learned potential PET-MAD ranked its faces and endings, and with D3 chose the arrangement, and but for magnetic metals and some other magnets set the film's thinning and inner displacements and each slab's far face, which DFT holds as they are. r²SCAN+rVV10 in our DFT code (PAW, 480 eV, dipole correction) relaxed up to 6 Å on each side of the interface, and the same atoms of each slab alone, for up to three pairs of endings. The values are those of the pair with the highest work of separation less the cost of its two cuts, which is the potential's less what the bare slabs gain in DFT.", "check_against_measurements": {"summary": "The works were compared with published values for 30 pairs. The 6 pairs of solid elements, whose values rest on estimated surface energies, were 0.27 J/m² off (root mean square), but the 24 of a metal on a carbide, nitride or boride, mostly measured as liquid drops and then raised by 28% (the median by which the solid metals' calculated surface energies exceed their liquids' measured surface tensions), were 1.3 J/m² too high on average, and their differences hardly beat predicting none (1.15 against 1.26 J/m²). The work functions of 41 faces, nearly all of elements, were 0.31 eV off, and 0.11 eV too low on average. Works between other compounds, and the distance, are unchecked. About a fifth of the library was added after this comparison: most of its magnets, ordered alloys and semimetals, every crystal of over 24 atoms, and those with Pr, Nd or a noble gas.", "properties": {"work of separation": {"bar": "missed, with an error in a change of 1.18 J/m², against a bar of 0.45 and 1.44 for predicting no change", "least_change_taken_as_resolved": "1.45 J/m²"}, "contact potential": {"bar": "missed, with an error in a change of 0.41 eV, against a bar of 0.30 and 0.82 for predicting no change", "least_change_taken_as_resolved": "0.45 eV"}}}, "warnings": ["Nothing tests how far the two crystals would react in time, or whether this interface could be grown. Other faces, endings or oxygen contents can give very different values."], "substrate": {"formula": "Ta2N", "space_group": "P-31m", "lattice_lengths_A": [5.279, 5.279, 4.923], "face": "(0001)", "cells_in_the_ending": 1, "outer_planes_before_relaxing": "Ta₃, N at 1.2 Å, Ta₃ at 2.4 Å", "on_the_relaxed_bare_face": "each element's outermost atom lies at a depth of 0.0 Å for Ta and 1.1 Å for N", "bare_work_function_eV": 4.92}, "film": {"formula": "LaPd3", "space_group": "Pm-3m", "lattice_lengths_A": [4.184, 4.184, 4.184], "face": "(111)", "cells_in_the_ending": 1, "outer_planes_before_relaxing": "LaPd₃, LaPd₃ at 2.4 Å", "on_the_relaxed_bare_face": "each element's outermost atom lies at a depth of 0.0 Å for La and 0.2 Å for Pd", "note": "The lattice lengths are the unstrained crystal's, and the bare levels the strained film's.", "bare_work_function_eV": 3.71}, "fit": "3 cells of LaPd₃(111) on 4 of Ta₂N(0001), with [11-2] along [11-20], in 96.5 Å² and 168 atoms; the film is strained by +3.0% and +3.0% in the plane and −2.6% along its normal", "values": {"work_of_separation_J_per_m2": 3.85, "shortest_distance_across_A": 2.77, "contact_potential_eV": -1.21}, "standard_errors": {}, "definitions": {"work_of_separation_J_per_m2": "The energy to part the interface into two relaxed slabs, with the film still strained.", "shortest_distance_across_A": "The shortest distance between an atom of the substrate and one of the film.", "contact_potential_eV": "The film's work function less the substrate's, on the bare faces that join."}, "search": ["the learned potential PET-MAD, with D3's dispersion, relaxed 48 placings of 3 pairs of endings, and has a work of separation of 4.13 J/m² for this one", "Ta₂N ends, before relaxing and in one cell of its face, in Ta₃, N at 1.2 Å, Ta₃ at 2.4 Å", "LaPd₃ ends, before relaxing and in one cell of its face, in LaPd₃, LaPd₃ at 2.4 Å"], "other_endings": ["in the same DFT with Ta₂N ending in N, Ta₃ at 1.2 Å, N at 2.5 Å (the cut goes through a plane of N₂, and leaves it partly filled, with N), which ranks 0.75 J/m² behind: contact potential −1.13 eV and work of separation 2.87 J/m², with a bare work function of 4.84 eV for Ta₂N and Pd–N nearest across (its joined cell's furthest atom, of Pd, moved 0.33 Å)"], "bonding": "shortest distance across 2.77 Å (Pd–Ta, the film's atom first); contacts within 1.17 times their covalent radii and 0.7 Å of both atoms' shortest: Pd–Ta 28.0 per nm² at 2.77–2.88 Å, La–Ta 9.3 per nm² at 3.21–3.28 Å", "structure": {"cell_A": [[10.558, 0.0, 0.0], [-5.279, 9.144, 0.0], [0.0, 0.0, 38.4]], "symbols": "N N Ta Ta Ta N Ta Ta Ta N N Ta Ta Ta N Ta Ta Ta N N Ta Ta Ta N Ta Ta Ta N N Ta Ta Ta N Ta Ta Ta N N Ta Ta Ta N Ta Ta Ta N N Ta Ta Ta N Ta Ta Ta N N Ta Ta Ta N Ta Ta Ta N N Ta Ta Ta N Ta Ta Ta N N Ta Ta Ta N Ta Ta Ta N N Ta Ta Ta N Ta Ta Ta N N Ta Ta Ta N Ta Ta Ta N N Ta Ta Ta N Ta Ta Ta La Pd Pd Pd La Pd Pd Pd La Pd Pd Pd La Pd Pd Pd La Pd Pd Pd La Pd Pd Pd La Pd Pd Pd La Pd Pd Pd La Pd Pd Pd La Pd Pd Pd La Pd Pd Pd La Pd Pd Pd La Pd Pd Pd La Pd Pd Pd La Pd Pd Pd", "substrate_atoms": 108, "positions_from_the_learned_potential_A": [[2.64, 1.53, 6.69], [0.0, 3.05, 6.69], [-0.84, 4.57, 7.63], [-0.9, 1.56, 7.64], [1.74, 3.02, 7.63], [0.0, 0.0, 8.87], [0.88, 4.57, 10.05], [8.8, 3.04, 10.05], [0.88, 1.53, 10.05], [2.64, 1.53, 11.29], [-0.0, 3.05, 11.29], [-0.88, 4.57, 12.54], [-0.88, 1.52, 12.54], [1.76, 3.05, 12.54], [0.0, 0.0, 13.76], [0.88, 4.57, 14.96], [8.79, 3.05, 14.97], [0.88, 1.52, 14.96], [2.65, 1.52, 16.21], [-0.01, 3.05, 16.21], [-0.91, 4.57, 17.45], [-0.86, 1.53, 17.47], [1.77, 3.06, 17.42], [0.02, 0.04, 18.67], [0.84, 4.58, 19.8], [-1.73, 3.02, 19.82], [0.88, 1.53, 20.03], [0.0, 6.1, 6.69], [-2.64, 7.62, 6.69], [1.8, 0.0, 7.63], [-3.54, 6.13, 7.64], [-0.9, 7.59, 7.63], [-2.64, 4.58, 8.87], [-1.76, 9.14, 10.05], [6.16, 7.62, 10.05], [-1.76, 6.1, 10.05], [0.0, 6.1, 11.29], [-2.64, 7.62, 11.29], [1.76, -0.0, 12.54], [-3.52, 6.1, 12.54], [-0.88, 7.62, 12.54], [-2.64, 4.57, 13.76], [-1.76, 9.13, 14.97], [-4.4, 7.62, 14.97], [-1.77, 6.09, 14.97], [-0.01, 6.09, 16.21], [-2.64, 7.62, 16.24], [1.75, 0.02, 17.47], [7.02, 6.08, 17.46], [-0.86, 7.61, 17.47], [7.88, 4.58, 18.67], [3.48, 0.01, 19.82], [-4.38, 7.59, 19.82], [-1.73, 6.14, 19.81], [7.92, 1.53, 6.69], [5.28, 3.05, 6.69], [4.44, 4.57, 7.63], [4.38, 1.56, 7.64], [7.02, 3.02, 7.63], [5.28, 0.0, 8.87], [6.16, 4.57, 10.05], [3.52, 3.04, 10.05], [6.16, 1.53, 10.05], [7.92, 1.53, 11.29], [5.28, 3.05, 11.29], [4.4, 4.57, 12.54], [4.4, 1.52, 12.54], [7.04, 3.05, 12.54], [5.28, -0.0, 13.76], [6.16, 4.57, 14.96], [3.52, 3.04, 14.96], [6.16, 1.52, 14.97], [7.92, 1.52, 16.24], [5.28, 3.04, 16.21], [4.38, 4.57, 17.42], [4.41, 1.5, 17.45], [7.02, 3.06, 17.47], [0.02, 9.11, 18.67], [6.16, 4.58, 20.02], [3.54, 3.02, 19.8], [6.18, 1.57, 19.82], [5.28, 6.1, 6.69], [2.64, 7.62, 6.69], [7.08, 0.0, 7.63], [1.74, 6.13, 7.64], [4.38, 7.59, 7.63], [2.64, 4.58, 8.87], [3.52, 9.14, 10.05], [0.88, 7.62, 10.05], [3.52, 6.1, 10.05], [5.28, 6.1, 11.29], [2.64, 7.62, 11.29], [7.04, -0.0, 12.54], [1.76, 6.1, 12.54], [4.4, 7.62, 12.54], [2.64, 4.57, 13.76], [8.8, 0.0, 14.97], [0.88, 7.62, 14.96], [3.52, 6.1, 14.96], [5.28, 6.11, 16.21], [2.65, 7.62, 16.21], [1.75, 9.12, 17.47], [1.77, 6.08, 17.41], [4.41, 7.64, 17.46], [2.64, 4.58, 18.63], [8.76, 0.01, 19.82], [0.89, 7.63, 20.03], [3.54, 6.14, 19.8], [0.88, 1.53, 31.71], [-1.74, 6.06, 31.54], [-1.73, 3.08, 31.54], [0.83, 4.57, 31.54], [2.64, 4.57, 29.3], [0.03, 2.99, 29.29], [0.03, 6.15, 29.29], [2.59, 1.52, 29.29], [-0.88, 4.57, 26.96], [-3.52, 9.14, 26.96], [1.76, 3.04, 26.96], [-0.88, 1.52, 26.96], [0.88, 1.53, 24.58], [-1.73, 6.04, 24.63], [-1.73, 3.1, 24.63], [0.84, 4.57, 24.62], [2.64, 4.57, 22.5], [-0.07, 3.17, 22.09], [5.22, 9.03, 22.09], [2.78, 1.52, 22.08], [6.16, 4.58, 31.71], [3.54, 9.11, 31.54], [3.55, 6.13, 31.54], [6.11, 7.62, 31.54], [-2.64, 7.62, 29.3], [5.31, 6.04, 29.29], [0.03, 0.05, 29.29], [7.87, 4.57, 29.29], [4.4, 7.61, 26.96], [7.04, 3.04, 26.96], [-3.52, 6.09, 26.96], [4.4, 4.57, 26.96], [6.16, 4.57, 24.58], [3.55, 9.09, 24.63], [3.55, 6.13, 24.62], [6.1, 7.62, 24.63], [-2.63, 7.62, 22.54], [5.22, 6.22, 22.08], [5.22, 2.94, 22.08], [-2.51, 4.58, 22.09], [0.88, 7.62, 31.71], [3.54, 3.01, 31.54], [3.55, 0.04, 31.54], [6.11, 1.52, 31.54], [7.92, 1.52, 29.3], [0.03, 9.09, 29.29], [5.31, 3.1, 29.29], [2.59, 7.62, 29.29], [4.4, 1.52, 26.96], [1.76, 6.09, 26.96], [1.76, 9.14, 26.96], [-0.88, 7.61, 26.96], [0.89, 7.62, 24.58], [3.55, 3.01, 24.62], [3.55, 0.05, 24.63], [6.1, 1.52, 24.63], [7.92, 1.52, 22.54], [5.22, 0.12, 22.1], [-0.07, 5.99, 22.08], [2.78, 7.63, 22.08]], "relaxed_positions_A": [[2.64, 1.53, 6.69], [0.0, 3.05, 6.69], [-0.84, 4.57, 7.63], [-0.9, 1.56, 7.64], [1.74, 3.02, 7.63], [0.0, 0.0, 8.87], [0.88, 4.57, 10.05], [8.8, 3.04, 10.05], [0.88, 1.53, 10.05], [2.64, 1.53, 11.29], [-0.0, 3.05, 11.29], [-0.88, 4.57, 12.54], [-0.88, 1.52, 12.54], [1.76, 3.05, 12.54], [0.0, 0.0, 13.76], [0.87, 4.57, 14.95], [8.8, 3.05, 14.97], [0.88, 1.52, 14.96], [2.65, 1.52, 16.2], [-0.01, 3.06, 16.2], [-0.9, 4.58, 17.46], [-0.86, 1.54, 17.47], [1.77, 3.06, 17.41], [0.02, 0.04, 18.68], [0.82, 4.56, 19.76], [-1.79, 3.01, 19.83], [0.92, 1.59, 20.0], [0.0, 6.1, 6.69], [-2.64, 7.62, 6.69], [1.8, 0.0, 7.63], [-3.54, 6.13, 7.64], [-0.9, 7.59, 7.63], [-2.64, 4.58, 8.87], [-1.76, 9.14, 10.05], [6.16, 7.62, 10.05], [-1.76, 6.1, 10.05], [0.0, 6.1, 11.29], [-2.64, 7.62, 11.29], [1.76, 0.0, 12.54], [-3.52, 6.1, 12.54], [-0.88, 7.62, 12.54], [-2.64, 4.57, 13.76], [-1.76, 9.14, 14.97], [-4.39, 7.63, 14.97], [-1.76, 6.1, 14.96], [-0.01, 6.09, 16.2], [-2.64, 7.62, 16.23], [1.77, 0.03, 17.47], [7.02, 6.09, 17.46], [-0.86, 7.61, 17.47], [7.88, 4.58, 18.68], [3.5, -0.05, 19.83], [-4.33, 7.64, 19.84], [-1.81, 6.16, 19.83], [7.92, 1.53, 6.69], [5.28, 3.05, 6.69], [4.44, 4.57, 7.63], [4.38, 1.56, 7.64], [7.02, 3.02, 7.63], [5.28, 0.0, 8.87], [6.16, 4.57, 10.05], [3.52, 3.04, 10.05], [6.16, 1.53, 10.05], [7.92, 1.53, 11.29], [5.28, 3.05, 11.29], [4.4, 4.57, 12.54], [4.4, 1.52, 12.54], [7.04, 3.05, 12.54], [5.28, 0.0, 13.76], [6.16, 4.57, 14.96], [3.52, 3.04, 14.95], [6.17, 1.52, 14.96], [7.92, 1.53, 16.23], [5.28, 3.04, 16.2], [4.39, 4.57, 17.41], [4.41, 1.51, 17.46], [7.02, 3.06, 17.47], [0.02, 9.12, 18.68], [6.07, 4.58, 19.97], [3.54, 2.99, 19.76], [6.24, 1.51, 19.83], [5.28, 6.1, 6.69], [2.64, 7.62, 6.69], [7.08, 0.0, 7.63], [1.74, 6.13, 7.64], [4.38, 7.59, 7.63], [2.64, 4.58, 8.87], [3.52, 9.14, 10.05], [0.88, 7.62, 10.05], [3.52, 6.1, 10.05], [5.28, 6.1, 11.29], [2.64, 7.62, 11.29], [7.04, 0.0, 12.54], [1.76, 6.1, 12.54], [4.4, 7.62, 12.54], [2.64, 4.57, 13.76], [8.8, 0.01, 14.97], [0.88, 7.63, 14.97], [3.52, 6.11, 14.95], [5.28, 6.11, 16.2], [2.65, 7.63, 16.2], [1.76, 9.13, 17.46], [1.77, 6.09, 17.41], [4.41, 7.64, 17.46], [2.64, 4.57, 18.61], [8.78, 0.07, 19.84], [0.93, 7.55, 19.97], [3.55, 6.14, 19.76], [0.88, 1.53, 31.75], [-1.74, 6.06, 31.57], [-1.73, 3.09, 31.57], [0.83, 4.57, 31.57], [2.64, 4.57, 29.34], [0.03, 2.99, 29.33], [0.03, 6.15, 29.33], [2.58, 1.52, 29.33], [-0.88, 4.57, 26.99], [-3.52, 9.14, 26.99], [1.76, 3.04, 26.99], [-0.88, 1.52, 26.99], [0.89, 1.54, 24.62], [-1.71, 6.02, 24.65], [-1.71, 3.12, 24.66], [0.85, 4.57, 24.61], [2.64, 4.56, 22.41], [-0.12, 3.15, 22.09], [5.25, 9.09, 22.1], [2.79, 1.47, 22.09], [6.16, 4.58, 31.75], [3.54, 9.11, 31.57], [3.54, 6.13, 31.57], [6.11, 7.62, 31.57], [-2.64, 7.62, 29.34], [5.31, 6.04, 29.33], [0.03, 0.06, 29.33], [7.86, 4.57, 29.33], [4.4, 7.62, 26.99], [7.04, 3.04, 26.99], [-3.52, 6.09, 26.99], [4.4, 4.57, 26.99], [6.14, 4.57, 24.62], [3.56, 9.06, 24.66], [3.53, 6.11, 24.6], [6.07, 7.62, 24.66], [-2.64, 7.62, 22.63], [5.26, 6.22, 22.06], [5.27, 2.92, 22.05], [-2.59, 4.58, 22.09], [0.88, 7.63, 31.75], [3.54, 3.01, 31.57], [3.54, 0.04, 31.57], [6.11, 1.53, 31.57], [7.92, 1.52, 29.34], [0.03, 9.09, 29.33], [5.31, 3.1, 29.33], [2.58, 7.62, 29.33], [4.4, 1.52, 26.99], [1.76, 6.09, 26.99], [1.76, 9.14, 26.99], [-0.88, 7.62, 26.99], [0.89, 7.6, 24.62], [3.54, 3.03, 24.61], [3.56, 0.07, 24.66], [6.07, 1.53, 24.65], [7.92, 1.52, 22.63], [5.26, 0.04, 22.09], [-0.1, 6.02, 22.05], [2.75, 7.66, 22.06]], "largest_force_eV_per_A": 0.05}, "run_times": ["structure search with the learned potential PET-MAD and D3 (168 atoms): 308 s on 16 vCPUs (AMD EPYC).", "r²SCAN+rVV10 relaxation of a slab in our DFT code, 5 runs (60 to 168 atoms): 52 to 439 s each on 16 vCPUs (AMD EPYC, Intel Xeon).", "r²SCAN+rVV10 single point of a slab in our DFT code, 2 runs (168 atoms): 257 to 334 s each on 60 vCPUs (Intel Xeon).", "r²SCAN+rVV10 single point of a slab in our DFT code, 3 runs (60 to 108 atoms): 65 to 410 s each on 16 vCPUs (AMD EPYC, Intel Xeon)."]}